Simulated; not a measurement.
{"formula": "Ba2Al", "space_group": "I4/mmm", "property": "electric field gradients and quadrupole couplings", "method": {"name": "r²SCAN+rVV10", "program": "dft", "known_error": "In our tests on 74 crystals, none a known magnet or with a U, 83 quadrupole couplings lay typically 10% from the measured ones, but small ones can be far off, and in four salts with nearly degenerate d orbitals Fe's Mössbauer splittings were mostly 1.6 to 3 times too large."}, "notes": ["The gradients are for atoms at rest. Vzz is the tensor's principal value of largest size. A coupling is the size of eQVzz/h, for the isotope's tabulated quadrupole moment Q (Stone, IAEA, INDC(NDS)-0833, 2021).", "The gradients are those of the magnetic state, whose order, uneven filling of the orbitals or slight distortion can give a site a gradient or an asymmetry that the structure's symmetry forbids. Where it makes a site's atoms differ, the largest is given. An NQR line leaves out the hyperfine field of that order, which would split it."], "caution": "Some of these results are doubtful; see the notes after them.", "structure": {"cell": {"a": 4.212, "c": 15.126}, "sites": [["Ba", "4e", 0, 0, 0.3743], ["Al", "2a", 0, 0, 0]], "relaxed_in": "r²SCAN+rVV10", "starting_structure": "a calculated one from the Alexandria database"}, "values": {"sites": {"Ba": {"Vzz_1e21_V_per_m2": 4.3, "asymmetry": 0.04, "isotope": "137Ba", "quadrupole_coupling_size_MHz": 24.6, "highest_NQR_line_MHz": 12.3}, "Al": {"Vzz_1e21_V_per_m2": -0.61, "asymmetry": 0.1, "Vzz_axis": "along c", "isotope": "27Al", "quadrupole_coupling_size_MHz": 2.16, "highest_NQR_line_MHz": 0.648}}}, "ground_state": {"method": "r²SCAN+rVV10", "program": "dft", "energy_above_hull_meV_per_atom": 62, "magnetic_order": "antiferromagnetic", "kind_of_order_is_decided_in_this_method": false}, "notes_on_the_results": {"notes": ["By Löwdin's projections, Al's p orbital along the axis of Vzz holds 0.80 electrons, and the two across it 0.64 each on average. These counts move charge from anions to cations, so they compare only between sites with like neighbours, and to about 0.03 electron. In our tests an imbalance of under 0.2 electron followed the gradient poorly.", "At Ba, a coarser mesh of k-points may change the gradient by up to a quarter, or by 0.04 × 10²¹ V/m² where it is small.", "The remaining notes are on the crystal's structure and ground state.", "Another structure of this formula, one from Alexandria in space group C2/m, lies 24 meV per atom below the crystal.", "The magnetic order is undecided, since the lowest states are too close to rank with confidence. Only some starts reach its moments, and DFT often gives such a metal moments that the real one lacks, so this one's may not be real."]}, "run_times": {"this_property": ["r²SCAN+rVV10 single point with electric field gradients, 2 runs (6 atoms, spin-polarised): 24 s (864 k-points) and 93 s (1,440 k-points) on 16 vCPUs.", "r²SCAN+rVV10 single point (6 atoms, 864 k-points, spin-polarised): 93 s on 16 vCPUs (Intel Xeon).", "Together these used 56 vCPU-minutes."]}}